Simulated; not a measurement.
{"formula": "Hf5Zr3N2", "space_group": "Ibam", "property": "electric field gradients and quadrupole couplings", "method": {"name": "r²SCAN", "program": "dft", "known_error": "In our tests on 74 crystals, none a known magnet or with a U, 83 quadrupole couplings lay typically 10% from the measured ones, but small ones can be far off, and in four salts with nearly degenerate d orbitals Fe's Mössbauer splittings were mostly 1.6 to 3 times too large."}, "notes": ["The gradients are for atoms at rest. Vzz is the tensor's principal value of largest size. A coupling is the size of eQVzz/h, for the isotope's tabulated quadrupole moment Q (Stone, IAEA, INDC(NDS)-0833, 2021). A site's number counts its element's sites in the structure's order.", "Spin–orbit coupling is left out, which can move the gradients at and beside Hf. In our tests it moved some heavy elements' by next to nothing, and Bi's in Bi₂Se₃ by over half.", "The gradients are those of the magnetic state, whose order, uneven filling of the orbitals or slight distortion can give a site a gradient or an asymmetry that the structure's symmetry forbids. Where it makes a site's atoms differ, the largest is given. An NQR line leaves out the hyperfine field of that order, which would split it."], "caution": "The crystal's structure or ground state is in some doubt; see the notes after the results.", "structure": {"cell": {"a": 8.967, "b": 12.902, "c": 6.417}, "sites": [["Hf", "4a", 0, 0, 0.25], ["Hf", "8g", 0, 0.2542, 0.25], ["Hf", "8j", 0.2467, 0.1241, 0], ["Zr", "4b", 0.5, 0, 0.25], ["Zr", "8j", 0.2466, 0.8762, 0], ["N", "8j", 0.0031, 0.6264, 0]], "relaxed_in": "r²SCAN", "starting_structure": "a calculated one from the Alexandria database"}, "values": {"sites": {"Hf1": {"Vzz_1e21_V_per_m2": 8.15, "asymmetry": 0.17, "isotope": "177Hf", "quadrupole_coupling_size_MHz": 664, "highest_NQR_line_MHz": 142}, "Hf2": {"Vzz_1e21_V_per_m2": 19.9, "asymmetry": 0.43, "isotope": "177Hf", "quadrupole_coupling_size_MHz": 1623, "highest_NQR_line_MHz": 341}, "Hf3": {"Vzz_1e21_V_per_m2": -12.0, "asymmetry": 0.18, "isotope": "177Hf", "quadrupole_coupling_size_MHz": 980, "highest_NQR_line_MHz": 209}, "Zr1": {"Vzz_1e21_V_per_m2": 7.04, "asymmetry": 0.07, "isotope": "91Zr", "quadrupole_coupling_size_MHz": 30.0, "highest_NQR_line_MHz": 8.98}, "Zr2": {"Vzz_1e21_V_per_m2": -3.68, "asymmetry": 0.21, "isotope": "91Zr", "quadrupole_coupling_size_MHz": 15.7, "highest_NQR_line_MHz": 4.66}, "N": {"Vzz_1e21_V_per_m2": -0.24, "asymmetry": 0.17, "Vzz_axis": "along a (along its bonds to Hf and Zr)", "isotope": "14N", "quadrupole_coupling_size_MHz": 0.119, "highest_NQR_line_MHz": 0.094}}}, "ground_state": {"method": "r²SCAN", "program": "dft", "energy_above_hull_meV_per_atom": 117, "magnetic_order": "ferromagnetic", "kind_of_order_is_decided_in_this_method": false}, "notes_on_the_results": {"notes": ["By Löwdin's projections, N's p orbital along the axis of Vzz holds 1.41 electrons, and the two across it 1.40 each on average. These counts move charge from anions to cations, so they compare only between sites with like neighbours, and to about 0.03 electron. In our tests an imbalance of under 0.2 electron followed the gradient poorly.", "At Hf1, Hf2, Hf3, Zr1 and Zr2, a coarser mesh of k-points may change the gradient by up to a quarter, or by 0.04 × 10²¹ V/m² where it is small.", "The remaining notes are on the crystal's structure and ground state.", "The magnetic order is undecided, since no order with opposed spins was tried. DFT often gives a metal weak moments that the real one lacks, so this one's may not be real."]}, "run_times": {"this_property": ["r²SCAN single point with electric field gradients, 2 runs (20 atoms, spin-polarised): 52 s (256 k-points) and 4.5 min (576 k-points) on 16 vCPUs.", "r²SCAN single point (20 atoms, 256 k-points, spin-polarised): 4.0 min on 16 vCPUs (Intel Xeon).", "Together these used 2.5 vCPU-hours."]}}